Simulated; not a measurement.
{"material": "amorphous SiO₂/largely crystalline HfO₂ with an oxide layer of 75% Li and 25% Ba", "family": "dipole layers between amorphous silica and largely crystalline hafnia", "design": {"dopant": "Li", "codopant": "Ba", "share": 25}, "added_cations_1e14_per_cm2": {"Ba": 1.81, "Li": 5.44}, "method": "Learned potentials made this structure. NEP89 quenched the two films, and PET-MAD relaxed them, and then, with every mass set to 25 u, melted the middle of the stack at 5000 K, held it at 3200 K for 4.5 ps, cooled it to 1400 K in 9 ps and then to 100 K, and relaxed it. r²SCAN at 500 eV (PAW, Γ point, dipole correction) then relaxed it for up to 12 steps, towards 0.12 eV/Å. Atoms tagged 0 stayed where the potentials put them, and those tagged 2 moved as one body. The undoped stacks' and crystalline oxides' values were calculated beforehand in the DFT code, with the same PAW files. A threshold shift is the vacuum step of a blank, which is the same stack with a layer of HfO₂, less this stack's.", "check_against_measurements": "This method missed its check: for six elements, differences between mean shifts were 0.32 V off, where 0.25 was allowed and predicting no change gives 0.44. That supports a large change's direction, and not its size. The other quantities are unchecked. No measured shift was compared for Ba. No measured shift was compared for Li.", "limits": "There is no silicon channel, gate metal or fixed charge, and the layer was put at the interface by hand. The potentials have no explicit long-range electrostatics. PET-MAD's energies favour large dipoles more than r²SCAN's do, so it probably exaggerates differences between layers. The slab's free faces can set its gap. The melt's height is fixed by an assumed volume for each oxide, which the added thickness mostly repeats.", "note": "This is one small glass. Its step scatters from glass to glass by 0.6 to 1.2 V, depending on the layer, so only the mean of many is a prediction. A state's shares are as the DFT code divides it among the atoms, and another division would give other shares.", "zero_of_the_shifts": "The blank only adds HfO₂ to HfO₂, which should shift nothing, yet its vacuum step lies 0.26 ± 0.05 V from that of the stack with no layer, for an unknown cause. So the zero of these shifts is unsure by about that much, and those from the blank were mostly more negative than the measured ones.", "threshold_shift_of_all_cells_V": {"mean": -1.077, "standard_error": 0.077, "cells": 126, "mean_from_the_stack_with_no_layer": -0.805}, "r2SCAN": {"vacuum_step_hafnia_less_silica_eV": -0.669, "slab_gap_eV": 4.354, "highest_filled_state_shares": {"Si": 0.02, "O": 0.93, "Hf": 0.03, "Li": 0.02, "Ba": 0.0}, "lowest_empty_state_shares": {"Si": 0.0, "O": 0.4, "Hf": 0.6, "Li": 0.0, "Ba": 0.0}, "threshold_shift_V": -1.115, "largest_force_left_eV_per_angstrom": 0.236, "dopants": {"Ba": {"effective_coordination_number": 3.88, "oxygen_bond_angstrom": 2.643, "share_of_its_oxygens_on_Si": 0.78, "share_of_its_oxygens_on_Hf": 0.33}, "Li": {"effective_coordination_number": 3.07, "oxygen_bond_angstrom": 1.933, "share_of_its_oxygens_on_Si": 0.59, "share_of_its_oxygens_on_Hf": 0.53}}, "Si_O_Si_bridges": 41, "oxygens_on_one_Si": 14, "O_O_bonds": 0}, "structure_from_the_learned_potentials": {"cell_angstrom": [10.5, 10.5, 28.0], "elements": "Si Si Si O O Si O Si O O O O O Si O Si O Si O O O Si O O Si O O O O O Si Si Si O Si Si O Si O O O O Si O Si O O O O O Si Si O O O Si Si O O O Si O O Si O O O O O O O O O O Hf O Hf Hf Hf O O Hf O O O O O O Hf Hf O Hf Hf O O Hf Hf O O Hf Hf Hf O O O Hf O Hf O Hf Hf O O O O O Hf O O Hf O O O O O O O O O O Hf O O O O O Hf O O Hf O O O Hf Li Li O Li Li O Li Ba O O Li Ba O", "tags": "0111111110000101010111011111001000110011111001111100000000010000100101112111222211211221122121221212212121112212111211221111212112112221212222211111111111111", "positions_angstrom": [[6.223, 4.49, 6.532], [6.547, 4.165, 9.654], [8.807, 2.619, 10.549], [2.501, 4.156, 15.853], [9.542, 6.734, 11.048], [0.497, 6.02, 10.828], [0.746, 5.208, 9.421], [0.835, 6.014, 13.715], [0.791, 5.229, 12.225], [4.187, 0.811, 5.881], [7.568, 8.087, 5.983], [6.368, 3.982, 8.06], [7.666, 4.291, 5.784], [1.268, 8.919, 10.472], [9.73, 7.758, 7.464], [5.804, 1.472, 11.26], [4.166, 2.169, 8.075], [6.653, 8.067, 12.564], [9.373, 4.705, 7.718], [8.834, 2.147, 12.046], [4.397, 10.334, 15.365], [2.809, 0.348, 15.298], [4.89, 8.663, 6.336], [1.654, 9.701, 15.364], [9.618, 7.984, 12.13], [5.976, 5.627, 9.979], [6.146, 8.003, 11.032], [6.903, 0.308, 10.814], [3.679, 10.112, 8.175], [10.27, 10.38, 7.192], [7.518, 0.235, 9.288], [9.988, 9.17, 8.206], [6.169, 7.696, 6.792], [6.127, 0.39, 8.357], [5.625, 7.198, 9.703], [3.187, 4.756, 14.472], [9.416, 6.224, 5.435], [9.2, 7.764, 5.929], [10.319, 3.056, 10.108], [5.726, 1.695, 12.81], [2.373, 9.869, 11.016], [2.44, 6.204, 14.056], [5.597, 9.3, 14.938], [8.571, 9.499, 8.883], [10.389, 3.931, 8.731], [4.086, 7.493, 9.576], [8.403, 1.602, 9.305], [8.082, 4.054, 10.172], [1.546, 7.274, 10.647], [8.209, 8.569, 12.579], [9.216, 4.729, 6.088], [3.746, 9.859, 6.555], [6.428, 7.874, 8.415], [5.076, 3.48, 5.926], [2.205, 9.547, 6.014], [0.645, 10.102, 5.858], [0.906, 2.618, 6.189], [0.977, 9.071, 8.826], [0.717, 1.18, 5.387], [5.885, 2.897, 10.433], [3.995, 2.358, 6.455], [5.842, 6.102, 6.494], [2.51, 2.918, 6.063], [4.596, 0.791, 8.838], [4.452, 0.859, 10.455], [0.59, 2.769, 7.809], [10.373, 3.712, 5.512], [5.691, 9.162, 13.293], [10.183, 8.895, 5.163], [10.478, 7.417, 13.424], [6.658, 6.684, 13.383], [0.922, 8.65, 18.991], [9.739, 4.631, 21.014], [6.288, 0.41, 17.382], [8.209, 4.846, 17.345], [2.303, 3.842, 18.321], [0.99, 0.496, 21.307], [6.238, 8.404, 22.404], [2.734, 3.158, 22.407], [6.238, 9.878, 21.015], [6.041, 5.365, 17.414], [9.552, 1.999, 18.629], [6.238, 1.906, 20.822], [0.961, 1.004, 18.963], [2.702, 1.267, 14.026], [4.486, 1.861, 22.78], [0.988, 1.866, 22.78], [4.672, 2.915, 17.898], [6.182, 1.792, 18.708], [9.738, 3.16, 22.407], [2.74, 9.881, 21.021], [9.804, 7.444, 18.736], [6.235, 3.157, 22.406], [9.81, 6.152, 17.176], [0.988, 7.114, 22.78], [9.741, 8.409, 22.408], [6.35, 6.158, 15.278], [2.739, 1.908, 20.821], [4.81, 8.315, 18.698], [4.488, 0.494, 21.306], [4.486, 5.743, 21.3], [8.003, 9.833, 17.268], [6.241, 7.155, 20.818], [4.338, 5.871, 19.166], [7.984, 1.862, 22.778], [0.992, 9.942, 17.334], [7.484, 7.128, 16.643], [2.847, 1.965, 18.595], [7.989, 7.112, 22.773], [0.988, 5.748, 21.304], [6.324, 7.103, 18.627], [0.984, 4.308, 22.833], [7.715, 3.099, 18.31], [9.506, 0.773, 17.039], [8.046, 0.7, 19.198], [4.487, 4.303, 22.828], [1.014, 5.002, 17.093], [0.945, 6.053, 19.11], [9.744, 1.911, 20.823], [2.739, 8.407, 22.407], [10.391, 9.174, 11.337], [2.672, 6.393, 17.116], [7.124, 9.713, 15.38], [9.842, 8.75, 16.985], [7.986, 4.304, 22.829], [8.076, 5.911, 19.179], [9.741, 9.881, 21.02], [7.897, 8.509, 18.797], [2.806, 9.111, 17.497], [6.237, 4.628, 21.015], [2.839, 7.579, 18.766], [5.106, 7.864, 15.52], [4.49, 7.11, 22.773], [2.737, 7.158, 20.82], [9.749, 7.16, 20.821], [4.397, 0.766, 19.232], [7.987, 5.743, 21.302], [2.487, 1.117, 16.773], [2.735, 4.631, 21.018], [7.988, 0.493, 21.307], [4.49, 9.551, 22.831], [7.987, 9.553, 22.832], [0.99, 9.557, 22.837], [4.063, 4.777, 17.4], [9.432, 7.319, 15.724], [4.556, 9.903, 17.762], [7.642, 4.536, 15.449], [3.096, 7.893, 15.784], [4.028, 9.089, 10.774], [4.613, 5.095, 15.265], [4.225, 2.271, 13.71], [7.816, 2.023, 14.294], [3.313, 3.796, 13.238], [0.234, 5.321, 15.014], [2.56, 6.792, 9.086], [1.753, 1.885, 11.906], [10.041, 3.63, 17.526]]}, "structure_after_r2SCAN": {"cell_angstrom": [10.5, 10.5, 28.0], "elements": "Si Si Si O O Si O Si O O O O O Si O Si O Si O O O Si O O Si O O O O O Si Si Si O Si Si O Si O O O O Si O Si O O O O O Si Si O O O Si Si O O O Si O O Si O O O O O O O O O O Hf O Hf Hf Hf O O Hf O O O O O O Hf Hf O Hf Hf O O Hf Hf O O Hf Hf Hf O O O Hf O Hf O Hf Hf O O O O O Hf O O Hf O O O O O O O O O O Hf O O O O O Hf O O Hf O O O Hf Li Li O Li Li O Li Ba O O Li Ba O", "tags": "0111111110000101010111011111001000110011111001111100000000010000100101112111222211211221122121221212212121112212111211221111212112112221212222211111111111111", "positions_angstrom": [[6.223, 4.49, 6.532], [6.52, 4.147, 9.657], [8.768, 2.618, 10.54], [2.154, 3.795, 15.502], [9.457, 6.843, 10.909], [0.371, 6.049, 10.733], [0.726, 5.218, 9.368], [0.629, 5.894, 13.546], [0.552, 5.146, 12.069], [4.187, 0.811, 5.881], [7.568, 8.087, 5.983], [6.368, 3.982, 8.06], [7.666, 4.291, 5.784], [1.291, 8.885, 10.458], [9.73, 7.758, 7.464], [5.759, 1.444, 11.255], [4.166, 2.169, 8.075], [6.679, 8.005, 12.48], [9.373, 4.705, 7.718], [8.823, 2.081, 12.011], [3.926, 10.004, 14.999], [2.377, 0.121, 15.014], [4.89, 8.663, 6.336], [1.111, 9.607, 14.985], [9.564, 8.042, 12.059], [5.859, 5.572, 9.944], [6.493, 7.885, 10.899], [6.871, 0.292, 10.808], [3.679, 10.112, 8.175], [10.27, 10.38, 7.192], [7.508, 0.227, 9.291], [9.988, 9.17, 8.206], [6.169, 7.696, 6.792], [6.127, 0.39, 8.357], [5.667, 7.182, 9.705], [2.915, 4.487, 14.212], [9.416, 6.224, 5.435], [9.2, 7.764, 5.929], [10.278, 3.058, 10.09], [5.628, 1.592, 12.812], [2.421, 9.771, 11.052], [2.228, 5.992, 13.894], [5.156, 9.043, 14.558], [8.571, 9.499, 8.883], [10.389, 3.931, 8.731], [4.134, 7.55, 9.759], [8.372, 1.607, 9.291], [8.055, 4.067, 10.182], [1.501, 7.235, 10.646], [8.188, 8.646, 12.617], [9.216, 4.729, 6.088], [3.746, 9.859, 6.555], [6.428, 7.874, 8.415], [5.076, 3.48, 5.926], [2.205, 9.547, 6.014], [0.645, 10.102, 5.858], [0.906, 2.618, 6.189], [0.977, 9.071, 8.826], [0.717, 1.18, 5.387], [5.888, 2.879, 10.455], [3.995, 2.358, 6.455], [5.842, 6.102, 6.494], [2.51, 2.918, 6.063], [4.596, 0.791, 8.838], [4.413, 0.878, 10.441], [0.59, 2.769, 7.809], [10.373, 3.712, 5.512], [5.379, 8.936, 12.906], [10.183, 8.895, 5.163], [10.384, 7.348, 13.306], [6.69, 6.633, 13.319], [0.513, 8.22, 18.701], [9.29, 4.151, 20.727], [5.808, -0.289, 17.189], [7.786, 4.316, 17.161], [1.93, 3.426, 17.987], [0.541, 0.016, 21.02], [5.79, 7.925, 22.117], [2.286, 2.678, 22.119], [5.79, 9.399, 20.728], [5.704, 5.096, 17.115], [9.112, 1.457, 18.298], [5.789, 1.426, 20.534], [0.526, 0.544, 18.644], [2.392, 1.227, 13.897], [4.038, 1.382, 22.492], [0.54, 1.387, 22.492], [4.306, 2.473, 17.646], [5.746, 1.189, 18.412], [9.29, 2.68, 22.119], [2.291, 9.401, 20.733], [9.393, 7.016, 18.469], [5.787, 2.677, 22.119], [9.319, 5.672, 16.951], [0.54, 6.635, 22.493], [9.293, 7.929, 22.121], [6.024, 5.96, 15.073], [2.29, 1.429, 20.534], [4.301, 7.872, 18.436], [4.039, 0.015, 21.019], [4.037, 5.263, 21.012], [7.539, 9.197, 16.873], [5.793, 6.675, 20.53], [3.926, 5.39, 18.886], [7.536, 1.382, 22.49], [0.561, 9.512, 16.986], [6.89, 7.202, 16.435], [2.431, 1.56, 18.354], [7.541, 6.632, 22.486], [0.539, 5.268, 21.016], [5.906, 6.761, 18.404], [0.536, 3.829, 22.546], [7.255, 2.493, 17.832], [9.038, 0.262, 16.703], [7.606, 0.237, 18.937], [4.038, 3.823, 22.54], [0.616, 4.582, 16.828], [0.537, 5.601, 18.801], [9.296, 1.431, 20.535], [2.29, 7.927, 22.119], [10.402, 9.21, 11.308], [2.293, 5.921, 16.844], [6.675, 9.49, 14.982], [9.465, 8.243, 16.655], [7.538, 3.824, 22.541], [7.602, 5.432, 18.905], [9.292, 9.401, 20.732], [7.552, 8.067, 18.628], [2.304, 8.544, 17.014], [5.789, 4.148, 20.727], [2.372, 7.126, 18.462], [4.672, 7.571, 15.046], [4.041, 6.63, 22.486], [2.288, 6.678, 20.532], [9.3, 6.681, 20.533], [3.932, 0.285, 18.944], [7.538, 5.263, 21.014], [2.144, 0.694, 16.573], [2.286, 4.151, 20.73], [7.539, 0.013, 21.019], [4.042, 9.072, 22.544], [7.538, 9.073, 22.545], [0.542, 9.077, 22.549], [3.715, 4.34, 17.126], [9.26, 6.731, 15.388], [4.03, 9.415, 17.402], [7.354, 4.369, 15.227], [2.781, 7.369, 15.465], [4.088, 9.004, 11.148], [4.33, 4.781, 15.02], [4.019, 2.111, 13.584], [7.778, 1.657, 14.235], [3.109, 3.631, 12.906], [-0.054, 5.209, 14.808], [2.74, 6.562, 9.36], [1.645, 1.773, 11.67], [9.649, 3.146, 17.262]]}, "run_times": ["melt and quench of 2 cells with the learned potential PET-MAD, 64 runs (157 atoms): 1,957 to 4,808 s each on 4 vCPUs (AMD EPYC, Intel Xeon).", "r²SCAN relaxation, 126 runs (157 atoms): 85 to 944 s each on 16 vCPUs (AMD EPYC, Intel Xeon).", "HSE06 single point, 4 runs (157 atoms): 383 to 562 s each on 16 vCPUs (AMD EPYC)."]}